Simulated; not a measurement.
{"formula": "C14H14ClN3O2", "space_group": "P2_1", "property": "spin–orbit splittings at the band edges", "method": {"name": "r²SCAN with spin–orbit coupling", "program": "dft", "known_error": "In our tests on 11 semiconductors with no atom heavier than tellurium, r²SCAN's split-off energies were typically 5% under the measured ones (in Carrier and Wei, arXiv:cond-mat/0403409), while its gaps are usually too narrow, and its spin splittings have had only one test against measurement (Sakano et al., arXiv:1205.3005)."}, "notes": ["The bands, and so the gap, were made self-consistent with spin–orbit coupling, with no atom moved.", "The remaining notes are on the crystal's structure and ground state.", "In a crystal of molecules, the gap in r²SCAN+rVV10 was typically 35 to 45% narrower than by G₀W₀ in our tests."], "values": {"r²SCAN_gap_without_the_coupling_eV": 3.03, "r²SCAN_gap_with_the_coupling_eV": 3.03, "valence_top_at": "Γ", "conduction_bottom_at": "Γ", "valence_spin_splitting_meV": 0, "valence_spin_splitting_coefficient_α_eV_Å": "under 0.05", "conduction_spin_splitting_meV": 0, "conduction_spin_splitting_coefficient_α_eV_Å": "under 0.05"}, "structure": {"cell": {"a": 6.553, "b": 3.79, "c": 26.298, "beta": 94.67}, "sites": [["C", "2a", 0.028, 0, 0.4204], ["C", "2a", 0.0294, 0.7294, 0.3377], ["C", "2a", 0.0845, 0.6188, 0.2455], ["C", "2a", 0.109, 0.2651, 0.7788], ["C", "2a", 0.1005, 0.1778, 0.9444], ["C", "2a", 0.1322, 0.9062, 0.3786], ["C", "2a", 0.1767, 0.1434, 0.6617], ["C", "2a", 0.1784, 0.4169, 0.5797], ["C", "2a", 0.2501, 0.4632, 0.2244], ["C", "2a", 0.2812, 0.2385, 0.6201], ["C", "2a", 0.2769, 0.3848, 0.172], ["C", "2a", 0.3088, 0.3467, 0.9502], ["C", "2a", 0.4351, 0.1943, 0.1576], ["C", "2a", 0.4637, 0.1186, 0.1041], ["H", "2a", -0.0182, 0.3657, 0.931], ["H", "2a", 0.0625, 0.0765, 0.9813], ["H", "2a", 0.086, 0.3636, 0.8169], ["H", "2a", 0.1055, 0.1418, 0.4521], ["H", "2a", 0.0991, -0.0437, 0.9179], ["H", "2a", 0.1652, 0.4793, 0.7559], ["H", "2a", 0.1638, 0.4837, 0.1429], ["H", "2a", 0.2309, 0.0672, 0.7829], ["H", "2a", 0.2567, -0.0035, 0.6926], ["H", "2a", 0.2911, 0.9786, 0.377], ["H", "2a", 0.3123, 0.5799, 0.9745], ["H", "2a", 0.4402, 0.1657, 0.6192], ["H", "2a", 0.4277, 0.1662, 0.9656], ["H", "2a", 0.4521, 0.5893, 0.814], ["O", "2a", 0.3462, 0.1949, 0.0676], ["O", "2a", 0.3573, 0.4499, 0.8994], ["N", "2a", 0.1401, 0.6199, 0.2964], ["N", "2a", 0.3303, 0.4767, 0.3062], ["N", "2a", 0.395, 0.3835, 0.2631], ["Cl", "2a", 0.3141, 0.5473, 0.5289]], "relaxed_in": "r²SCAN+rVV10", "starting_structure": "a measured one from the Crystallography Open Database"}, "ground_state": {"method": "r²SCAN+rVV10", "program": "dft", "energy_above_hull_meV_per_atom": 278, "magnetic_order": "none"}, "notes_on_the_results": {"notes": ["Without the coupling, neither edge is a threefold level that lies clear of the other bands, so no split-off energy is given.", "Spins at the valence edge: the band's two branches lie within 1 meV of each other. Near Γ they have no splitting that is linear in k, or one with a coefficient under 0.05 eV Å.", "Spins at the conduction edge: the band's two branches lie within 1 meV of each other. Near Γ they have no splitting that is linear in k, or one with a coefficient under 0.05 eV Å.", "The remaining notes are on the crystal's structure and ground state.", "Its volume ends 8% smaller and its cell's b ends 7% shorter than in the measured structure from which it began. The calculation leaves out thermal and zero-point expansion."]}, "run_times": {"this_property": ["r²SCAN single point, 2 runs (68 atoms): 15 s (18 k-points) and 19 s (60 k-points) on 16 vCPUs.", "r²SCAN single point with band energies, 2 runs (68 atoms, 18 k-points): 44 s (bands at 29 k-points) and 52 s (bands at 51 k-points) on 16 vCPUs (Intel Xeon).", "r²SCAN+SOC single point with band energies (68 atoms, 18 k-points, with a search for the band edges over many further k-points): 3.0 min on 16 vCPUs (Intel Xeon).", "Together these used 83 vCPU-minutes."]}}